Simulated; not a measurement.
{"formula": "Sr3Ga3SbSi2O14", "space_group": "P321", "property": "relaxed structure and formation energy", "method": {"name": "r²SCAN", "program": "dft", "known_error": "On oxides and halides in our tests, it missed measured formation enthalpies by 0.07 eV per atom and volumes by 1% on average. Its competing phases and elements may have used one too. Put on one zero, their energies agreed within 0.13 meV per atom in nine of ten, but about one magnetic run in fifty ended in another state."}, "notes": ["A learned potential took the relaxation's first steps, and DFT finished it. No distortion of lower symmetry was looked for, except any that an order of spins or orbitals brings, so the crystal may be unstable against one.", "The values with spin–orbit coupling rest on a further run, with no atom moved. All the others leave it out.", "The hull is built from a list of measured and predicted phases of these elements, in the same method. Most of those were relaxed by a learned potential and then loosely by DFT, which in a few left the potential's cell as it was.", "A label such as O1 counts that element's sites, in the structure's order.", "Our list of phases has no other structure of this formula, so none was compared.", "The gap in r²SCAN is typically 20 to 30% too narrow, by our tests."], "structure": {"cell": {"a": 8.286, "c": 5.091}, "sites": [["Sr", "3e", 0.4324, 0, 0], ["Ga", "3f", 0.7493, 0, 0.5], ["Sb", "1a", 0, 0, 0], ["Si", "2d", "1/3", "2/3", 0.4674], ["O", "2d", "1/3", "2/3", 0.7812], ["O", "6g", 0.094, 0.2223, 0.7711], ["O", "6g", 0.1681, 0.6952, 0.3348]], "relaxed_in": "r²SCAN", "before_relaxation": {"source": "a calculated one from the Materials Cloud three-dimensional crystals database, as copied in the data set Massive Atomic Diversity", "space_group": "P321", "cell": {"a": 8.258, "c": 5.09}, "sites": [["Sr", "3e", 0.4331, 0, 0], ["Ga", "3f", 0.7506, 0, 0.5], ["Sb", "1a", 0, 0, 0], ["Si", "2d", "1/3", "2/3", 0.466], ["O", "2d", "1/3", "2/3", 0.7819], ["O", "6g", 0.0907, 0.2238, 0.7694], ["O", "6g", 0.1665, 0.6942, 0.3301]]}}, "values": {"formation_energy_eV_per_atom": -2.708, "energy_above_hull_meV_per_atom": 0, "cohesive_energy_eV_per_atom": 5.56, "band_gap_eV": 4.38, "gap_is_direct": false, "least_direct_gap_eV": 4.5, "density_g_per_cm3": 4.79, "volume_Å3_per_atom": 13.16, "magnetic_order": "none", "formation_energy_with_spin_orbit_eV_per_atom": -2.706, "band_gap_with_spin_orbit_eV": 4.38, "least_direct_gap_with_spin_orbit_eV": 4.5, "dimensions_of_bonding": 3, "is_polar": false, "nearest_neighbours_Å": {"Si–O": 1.6, "Ga–O": 1.83, "Sb–O": 1.98, "Sr–O": 2.52}, "neighbours": {"Sr": "8 O at 2.52 to 2.92 Å", "Ga": "4 O (2 at 1.83 and 2 at 1.86 Å) [GaO₄ tetrahedron, angles 104 to 130°]", "Sb": "6 O at 1.98 Å [SbO₆ octahedron, angles 86 to 97°]", "Si": "4 O (1 at 1.60 and 3 at 1.65 Å) [SiO₄ tetrahedron, angles 104 to 114°]", "O1": "1 Si at 1.60 Å and 3 Sr at 2.70 Å", "O2": "1 Ga at 1.83 Å, 1 Sb at 1.98 Å (Ga–O–Sb 119°) and 1 Sr at 2.52 Å", "O3": "1 Si at 1.65 Å, 1 Ga at 1.86 Å (Si–O–Ga 129°) and 2 Sr at 2.56 and 2.92 Å"}, "shortest_distances_of_other_pairs_Å": {"Ga–Si": 3.16, "Ga–Sb": 3.29, "Sr–Si": 3.42, "Sr–Sb": 3.58, "Ga–Ga": 3.6, "Sr–Ga": 3.66}, "lowest_mixture_of_other_formulas": [{"formula": "Sr2Ga2SiO7", "space_group": "P2_1", "share_of_atoms": 0.522, "formation_energy_eV_per_atom": -2.826, "structure_is_by_analogy": true}, {"formula": "SrGa2Si2O8", "space_group": "P2_1/c", "share_of_atoms": 0.283, "formation_energy_eV_per_atom": -2.784, "structure_is_from": "the Materials Project"}, {"formula": "SrSb2O6", "space_group": "P-31m", "share_of_atoms": 0.196, "formation_energy_eV_per_atom": -2.081, "structure_is_from": "the Materials Project"}], "energy_above_that_mixture_meV_per_atom": -40}, "notes_on_the_results": {"notes": ["Through its 8 O, Sr shares edges with 4 Sr, 1 Sb and 2 Si, and corners with 6 Ga and 2 Si. Through its 4 O, Ga shares corners with 6 Sr, 2 Sb and 2 Si. Through its 6 O, Sb shares edges with 3 Sr, and corners with 6 Ga. Through its 4 O, Si shares edges with 3 Sr, and corners with 3 Sr and 3 Ga.", "The formation energy is relative to fcc Sr (ferromagnetic in r²SCAN, unlike the real metal; the moments lower that metal by about 8 meV per Sr atom), α-Ga, rhombohedral Sb, diamond Si and O₂ molecules.", "No moments survive from a start with parallel spins.", "The band gap is indirect, from a point near k = (0, 0, 0.33) to Γ. The least direct gap lies at Γ. Here k is in the reciprocal axes of the conventional cell."]}, "run_times": {"relaxation_and_ground_state": ["The learned potential PET-MAD, first guess at the structure, which DFT may not use (23 atoms): 11 s on 4 vCPUs (AMD EPYC).", "r²SCAN single point, 3 runs (23 atoms): from 20 s (36 k-points) to 39 s (180 k-points) on 4 vCPUs (AMD EPYC), summing to 92 s.", "r²SCAN relaxation (23 atoms, 36 k-points, 4 steps): 23 s on 4 vCPUs (AMD EPYC).", "r²SCAN single point with band energies (23 atoms, 36 k-points, bands at 58 k-points): 18 s on 16 vCPUs (AMD EPYC).", "r²SCAN single point with band energies (23 atoms, 36 k-points, bands at 13 k-points): 27 s on 4 vCPUs (AMD EPYC).", "r²SCAN+SOC single point with band energies (23 atoms, 36 k-points, bands at 10 k-points): 31 s on 16 vCPUs (AMD EPYC).", "Together these used 23 vCPU-minutes."]}}